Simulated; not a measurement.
{"formula": "C19H20O", "space_group": "Cmc2_1", "property": "Bader charges", "method": {"name": "r²SCAN+rVV10, with Bader's analysis of the density", "program": "our DFT code", "known_error": "In our tests on over 100 crystals, our DFT code's and VASP's mean charges of an element differed by 0.01 e in the median, and by about 0.3 e at most, in perchlorates, where our DFT code's match a calculation with all the electrons."}, "notes": ["Sites are numbered by element in the order of the structure's list, and are given only where an element's atoms differ by 0.05 e or more.", "A Bader charge is not an oxidation state: in a salt it's usually smaller, and in an alloy it also counts how the atoms share the space.", "Our own script averages the atoms' charges, and gives any maximum of the density on a bond between two like atoms of a non-metal or metalloid to those atoms.", "The remaining notes are on the crystal's structure and ground state.", "In a crystal of molecules, the gap in r²SCAN+rVV10 was typically 35 to 45% narrower than by G₀W₀ in our tests."], "values": {"mean_charges_e": {"C": 0.03, "H": 0.03, "O": -1.2}, "charges_of_unlike_sites_e": {"C1": 0.06, "C2": -0.03, "C3": 1.0, "C4": 0.03, "C5": 0.0, "C6": -0.04, "C7": -0.05, "C8": -0.01, "C9": -0.04, "C10": -0.04, "C11": -0.04, "C12": -0.05, "H1": 0.03, "H2": 0.02, "H3": 0.01, "H4": 0.03, "H5": 0.01, "H6": 0.01, "H7": 0.06, "H8": 0.01, "H9": 0.07, "H10": 0.06, "H11": 0.06}, "mean_basin_volumes_Å3": {"C": 10.1, "H": 6.8, "O": 17.7}}, "structure": {"cell": {"a": 13.526, "b": 14.812, "c": 7.113}, "sites": [["C", "4a", 0, 0.1376, 0], ["C", "4a", 0, 0.1933, 0.1802], ["C", "4a", 0, 0.1878, 0.8101], ["C", "4a", 0, 0.2919, 0.7933], ["C", "4a", 0, 0.3194, 0.5855], ["C", "8b", 0.0538, 0.394, 0.0352], ["C", "8b", 0.087, 0.3336, 0.8963], ["C", "8b", 0.092, 0.0769, 1.0014], ["C", "8b", 0.1211, 0.4402, 0.1473], ["C", "8b", 0.1871, 0.3198, 0.8663], ["C", "8b", 0.2215, 0.4259, 0.1174], ["C", "8b", 0.2546, 0.3668, 0.9782], ["H", "4a", 0, 0.147, 0.2999], ["H", "4a", 0, 0.3929, 0.5741], ["H", "8b", 0.0654, 0.2358, 0.1929], ["H", "8b", 0.0653, 0.2931, 0.5145], ["H", "8b", 0.0926, 0.0324, 0.8796], ["H", "8b", 0.0897, 0.0349, 0.127], ["H", "8b", 0.0968, 0.4861, 0.2567], ["H", "8b", 0.1603, 0.1164, 1.0032], ["H", "8b", 0.1666, 0.1427, 0.4582], ["H", "8b", 0.2129, 0.2733, 0.7588], ["H", "8b", 0.2255, 0.0387, 0.704], ["O", "4a", 0, 0.1428, 0.6672]], "relaxed_in": "r²SCAN+rVV10", "starting_structure": "a measured one from the Crystallography Open Database"}, "ground_state": {"method": "r²SCAN+rVV10", "program": "our DFT code", "energy_above_hull_meV_per_atom": 128, "magnetic_order": "none"}, "notes_on_the_results": {"notes": ["The basins leave out 3% of the cell, where the density is under 0.001 electrons per bohr³.", "The remaining notes are on the crystal's structure and ground state.", "Its volume ends 7% smaller than in the measured structure from which it began. The calculation leaves out thermal and zero-point expansion."]}, "run_times": {"this_property": ["Our DFT code, r²SCAN+rVV10 single point with Bader charges (80 atoms, 54 k-points): 41 s on 16 vCPUs (Intel Xeon)."]}}